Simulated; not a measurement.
{"formula": "Ag3NbTe2Se2", "space_group": "Cmm2", "property": "piezoelectric response", "method": {"name": "r²SCAN+rVV10, from the Berry phases and stresses of strained cells, the Born charges and the vibrations at Γ, at 0 K, with the response to a field in r²SCAN", "program": "dft", "known_error": "In our tests of r²SCAN on three crystals like wurtzite, d₃₃ was 2 to 20% from the measured one, and a soft crystal's coefficients, or those whose electrons' and atoms' parts largely cancel, can be much further off."}, "notes": ["The coefficients are the independent ones of one domain, in Voigt's notation, with x along a and y in the plane of a and b. e is for a held strain, and d for a free crystal. Both change sign in the inverted crystal.", "The values leave out spin–orbit coupling.", "The remaining notes are on the crystal's structure and ground state.", "r²SCAN+rVV10 puts Cu's and Ag's filled d levels too high, so such a compound's gap is typically 0.6 to 1.1 eV too narrow, and can close."], "structure": {"cell": {"a": 8.57, "b": 9.068, "c": 6.213}, "sites": [["Ag", "2a", 0, 0, 0], ["Ag", "4c", 0.25, 0.25, 0.4936], ["Nb", "2a", 0, 0, 0.499], ["Te", "4d", 0.2607, 0, 0.2481], ["Se", "4e", 0, 0.2218, 0.7291]], "relaxed_in": "r²SCAN+rVV10", "starting_structure": "a calculated one, made by putting other elements into a structure from the Materials Project or the Crystallography Open Database and relaxing it with the learned potential PET-OMat"}, "values": {"largest_longitudinal_e_C_per_m2": 0.12, "largest_longitudinal_d_pC_per_N": 6.5, "largest_shear_d_pC_per_N": 14.3, "size_of_hydrostatic_d_pC_per_N": 1.3, "largest_longitudinal_g_mV_m_per_N": 105, "largest_thickness_coupling_k2_percent": 0.6, "largest_shear_thickness_coupling_k2_percent": 2.0, "largest_clamped_film_e31f_C_per_m2": 0.14, "largest_harvesting_figure_GPa": 0.33, "e_C_per_m2": {"e15": -0.09, "e24": 0.1, "e31": -0.04, "e32": 0.1, "e33": 0.03}, "d_pC_per_N": {"d15": -14.3, "d24": 12.7, "d31": -2.9, "d32": 3.7, "d33": 0.4}, "elastic_constants_GPa": {"C11": 42.7, "C12": 21.4, "C13": 11.9, "C22": 41.1, "C23": 12.1, "C33": 48.0, "C44": 7.6, "C55": 6.2, "C66": 17.9}}, "ground_state": {"method": "r²SCAN+rVV10", "program": "dft", "energy_above_hull_meV_per_atom": 75, "magnetic_order": "none"}, "notes_on_the_results": {"notes": ["The longitudinal e is largest in size along (x, y, z) = (0.00, 0.79, 0.61), at +0.12 C/m². Of that, −0.10 comes from the electrons with the atoms held, and +0.22 from the atoms' shifts.", "A plate's most nearly longitudinal thickness vibration has a coupling k² of up to 0.6%, with the plate's normal along (x, y, z) = (0.00, 0.78, 0.62). Along it, the static permittivity with the cell held is 6.8, and the stiffness against stretching is 36 GPa. A shear thickness vibration's k² is up to 2.0%, with the normal along a. Its motion is along (x, y, z) = (0.00, 0.00, 1.00), with an e of 0.09 C/m² in size and a stiffness at zero field of 6.2 GPa. The static permittivity along that normal is 7.0.", "In a film that its substrate holds in the plane, the transverse coefficient e₃₁,f, which is the charge on its faces for a stretch in the plane, is up to 0.14 C/m² in size, with the film's normal along (x, y, z) = (0.89, 0.27, 0.38). With that normal, e₃₁,f is +0.14 C/m² for a stretch along (x, y, z) = (−0.46, 0.40, 0.79), against +0.04 for one across that. Of the +0.14, −0.11 comes from the electrons with the atoms held, and +0.25 from the atoms' shifts, to which the vibration at 89 cm⁻¹ (57% Ag and 35% Te, by kinetic energy) gives +0.16. The harvesting figure e₃₁,f²/ε is up to 0.33 GPa, with the normal along (x, y, z) = (0.88, 0.27, 0.39), where the film's relative permittivity is 7.0.", "In size, the largest longitudinal d is 6.5 pC/N, along (x, y, z) = (0.82, 0.00, 0.57). The largest voltage coefficient g of a plate with electrodes on its faces, which is d over the free crystal's permittivity, both along its normal, is 105 mV m/N, along (x, y, z) = (0.82, 0.00, 0.58). The largest shear coefficient of any cut is 14.3 pC/N in size, with the field along a, and the shear in a plane that contains the field. The hydrostatic coefficient, which is the polarisation that an equal pressure on all sides gives, is 1.3 pC/N in size. For a field along the polar axis, in whichever sense gives the larger result, the least of the three principal strain coefficients is −2.9 pC/N."]}, "run_times": {"this_property": ["r²SCAN+rVV10 finite-difference Γ-point phonons with their ground state (8 atoms, 72 k-points): 57 s on 16 vCPUs (AMD EPYC).", "r²SCAN DFPT permittivity and Born charges with their ground state (8 atoms, 72 k-points, further k-points of its own for the field's response): 80 s on 4 vCPUs (Intel Xeon Platinum 8488C).", "r²SCAN+rVV10 single point with Berry-phase polarisation (8 atoms, 6×6×6 k-mesh): 31 s on 4 vCPUs (AMD EPYC).", "r²SCAN+rVV10 single point with Berry-phase polarisation, 6 runs (8 atoms, 6×6×6 k-mesh): 12 to 20 s each on 16 vCPUs (AMD EPYC), summing to 92 s.", "Together these used 47 vCPU-minutes."]}}